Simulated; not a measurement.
{"formula": "Pd2HfGa", "space_group": "Fm-3m", "property": "relaxed structure and ground state", "method": {"name": "r²SCAN0", "program": "dft", "in_general": "The crystal is relaxed with density functional theory in a plane-wave PAW code, using r²SCAN0, a hybrid of r²SCAN with a quarter of exact exchange, with spin. DFT starts from a learned potential's guess (PET-MAD or PET-OMat) where that lies near the starting structure, and from the starting structure too where the guess goes far. A few collinear magnetic orders are tried wherever a moment survives, and the relaxation keeps the starting symmetry unless such an order lowers it. All this is at 0 K, for perfectly ordered crystals, without zero-point energy, spin–orbit coupling, a Hubbard U or long-range dispersion forces. Here r²SCAN relaxes each crystal first and searches its magnetic orders. r²SCAN0 then relaxes it again on a coarser k-mesh, and its energy is corrected to the usual mesh by the change that r²SCAN shows between the two. In HSE06, where we tested it, that leaves an error of about 2 meV per atom in an insulator, and up to 20 in a metal. Where both functionals give a crystal no moments and a gap of over 0.15 eV, and r²SCAN shows that the coarser mesh displaces its structure, that is corrected in the same way."}, "notes": ["r²SCAN0 began from r²SCAN's result, and ran on a coarser k-mesh. Its energy is corrected to the usual mesh by the change that r²SCAN shows between the two, which in a metal leaves it uncertain by 5 to 20 meV per atom."], "structure": {"cell": {"a": 6.355}, "sites": [["Pd", "8c", 0.25, 0.25, 0.25], ["Hf", "4a", 0, 0, 0], ["Ga", "4b", 0.5, 0.5, 0.5]], "relaxed_in": "r²SCAN0", "starting_structure": "a calculated one from the Alexandria database", "before_relaxation": {"space_group": "Fm-3m", "cell": {"a": 6.421}, "sites": [["Pd", "8c", 0.25, 0.25, 0.25], ["Hf", "4a", 0, 0, 0], ["Ga", "4b", 0.5, 0.5, 0.5]]}}, "values": {"volume_Å3_per_atom": 16.04, "density_g_per_cm3": 11.93, "formation_energy_eV_per_atom": -0.892, "band_gap_eV": 0.0, "magnetic_order": "none"}, "notes_on_the_results": {"notes": ["Relaxed Pd₂HfGa: space group Fm-3m, 4 atoms in the primitive cell, 16.04 Å³ per atom, 11.93 g/cm³", "Neighbours: Pd has 4 Ga at 2.75 Å, 4 Hf at 2.75 Å and 6 Pd at 3.18 Å. Hf has 8 Pd at 2.75 Å and 6 Ga at 3.18 Å. Ga has 8 Pd at 2.75 Å and 6 Hf at 3.18 Å.", "Formation energy: −0.892 eV per atom, from fcc Pd (space group Fm-3m, ferromagnetic in the lowest state that our search found in r²SCAN0, unlike the real metal), hcp Hf (space group P6_3/mmc) and α-Ga (space group Cmce).", "Magnetism: no moments. No lower state with moments came from a search in r²SCAN, or from a start with high spins in r²SCAN0.", "r²SCAN had relaxed the crystal to 16.20 Å³ per atom.", "Band gap (r²SCAN0): none, so it is a metal."]}, "run_times": {"this_calculation": ["The learned potential PET-MAD, first guess at the structure, which DFT may not use (4 atoms): 13 s on 4 vCPUs (Intel Xeon).", "r²SCAN single point, 6 runs (4 atoms): from 5 s (8×8×8 k-mesh, spin-polarised, light settings) to 10 s (15×15×15 k-mesh) on 4 vCPUs (Intel Xeon), summing to 40 s.", "r²SCAN relaxation, 2 runs (4 atoms, 4 steps): 8 s (8×8×8 k-mesh) and 17 s (15×15×15 k-mesh) on 4 vCPUs (Intel Xeon).", "r²SCAN0 single point, 3 runs (4 atoms, 7×7×7 k-mesh): from 46 s to 1.9 min (spin-polarised) on 16 vCPUs, summing to 3.5 min.", "r²SCAN0 relaxation (4 atoms, 7×7×7 k-mesh, 4 steps): 77 s on 16 vCPUs (Intel Xeon).", "Together these used 82 vCPU-minutes."]}}